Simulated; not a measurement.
{"formula": "Mg6CuGa", "space_group": "I4/mmm", "property": "Bader charges", "method": {"name": "r²SCAN, with Bader's analysis of the density", "program": "our DFT code", "known_error": "In our tests on over 100 crystals, our DFT code's and VASP's mean charges of an element differed by 0.01 e in the median, and by about 0.3 e at most, in perchlorates, where our DFT code's match a calculation with all the electrons."}, "notes": ["Sites are numbered by element in the order of the structure's list, and are given only where an element's atoms differ by 0.05 e or more.", "A Bader charge is not an oxidation state: in a salt it's usually smaller, and in an alloy it also counts how the atoms share the space.", "Our own script averages the atoms' charges, and gives any maximum of the density on a bond between two like atoms of a non-metal or metalloid to those atoms.", "Electrons between the atoms, as in an electride, count as an atom's unless the density has a maximum there."], "values": {"mean_charges_e": {"Mg": 0.69, "Cu": -1.89, "Ga": -2.25}, "charges_of_unlike_sites_e": {"Mg1": -0.39, "Mg2": 1.23}, "mean_basin_volumes_Å3": {"Mg": 15.3, "Cu": 30.3, "Ga": 35.3}}, "structure": {"cell": {"a": 4.459, "c": 15.824}, "sites": [["Mg", "4e", 0, 0, 0.2487], ["Mg", "8g", 0, 0.5, 0.1065], ["Cu", "2a", 0, 0, 0], ["Ga", "2b", 0, 0, 0.5]], "relaxed_in": "r²SCAN", "starting_structure": "a calculated one from the Alexandria database"}, "ground_state": {"method": "r²SCAN", "program": "our DFT code", "energy_above_hull_meV_per_atom": 71, "magnetic_order": "none"}, "run_times": {"this_property": ["Our DFT code, r²SCAN single point with Bader charges (8 atoms, 576 k-points): 17 s on 4 vCPUs (AMD EPYC)."]}}